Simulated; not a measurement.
{"material": "amorphous Ni₅₇Zr₃₅Si₈", "nominal_atomic_percent": {"Ni": 57.0, "Si": 8.0, "Zr": 35.0}, "how_its_cells_were_made": "The learned potential PET-MAD-S 1.6 cooled 6 melts of about 100 atoms (starting temperature 2200 to 2400 K) at 24 to 26 K/ps, with its pressure corrected to DFT's, to 45% of their starting temperature, and then to 300 K in a few ps. VASP, in r²SCAN at one k-point, without spin, then relaxed each glass's atoms and volume at 0 K. So fast a quench leaves more disorder than a real glass has, and the composition may really crystallise or unmix.", "cell": "Number 6 of 6. One cell's values scatter about the glass's.", "atoms_in_the_cell": {"Ni": 57, "Si": 8, "Zr": 35}, "structure": {"method": "A learned potential's quench, relaxed in r²SCAN by VASP.", "cubic_cell_side_angstrom": 11.365, "positions_angstrom": {"Ni": [[0.13, 7.71, 2.29], [6.57, 5.09, 9.04], [6.01, 1.36, 11.22], [7.41, 6.72, 2.76], [0.85, 4.25, 5.65], [3.82, 7.52, 8.33], [6.83, 10.27, 8.09], [2.61, 3.66, 7.33], [7.69, 0.23, 9.86], [10.74, 2.88, 4.3], [3.2, 1.74, 1.26], [5.83, 3.28, 4.38], [4.74, 3.3, 8.87], [9.87, 1.12, 9.27], [0.68, 5.74, 0.62], [3.81, 3.83, 2.47], [0.82, 2.05, 11.23], [5.54, 10.61, 10.19], [5.43, 8.02, 1.67], [8.58, 7.0, 9.86], [2.73, 8.86, 6.35], [5.39, 9.45, 5.78], [2.96, 8.9, 1.4], [7.01, 8.78, 10.69], [1.67, 3.26, 3.58], [7.48, 3.41, 0.75], [9.61, 4.71, 5.3], [9.76, 6.14, 1.93], [1.88, 10.96, 7.61], [2.94, 10.01, 10.24], [4.67, 5.37, 7.48], [4.39, 5.65, 9.93], [7.05, 7.71, 5.57], [8.27, 0.8, 7.48], [10.53, 3.3, 9.6], [5.79, 1.12, 8.62], [10.44, 9.55, 3.7], [1.86, 11.07, 0.74], [0.99, 7.88, 4.58], [9.04, 7.7, 7.28], [1.0, 1.94, 8.55], [3.67, 1.35, 7.2], [0.33, 4.49, 7.92], [6.92, 3.23, 7.2], [2.23, 6.73, 10.07], [10.96, 6.33, 6.29], [10.88, 3.52, 1.79], [9.19, 1.82, 2.81], [7.69, 0.28, 4.15], [2.86, 11.08, 3.03], [8.19, 2.59, 5.11], [5.16, 11.1, 3.87], [7.45, 10.69, 0.73], [10.76, 0.09, 7.34], [5.35, 6.94, 3.93], [10.79, 10.35, 1.07], [1.23, 10.52, 4.86]], "Si": [[4.61, 7.28, 6.14], [1.11, 9.69, 2.66], [5.74, 4.97, 2.7], [1.83, 8.7, 8.67], [3.42, 10.97, 5.54], [9.01, 10.88, 2.43], [4.71, 3.29, 6.47], [1.82, 3.7, 1.28]], "Zr": [[7.61, 2.79, 9.56], [6.46, 1.69, 2.42], [10.01, 2.68, 7.07], [9.41, 1.34, 0.35], [9.69, 4.83, 11.2], [4.89, 3.65, 0.16], [8.97, 8.39, 1.04], [4.65, 10.77, 1.18], [4.32, 10.12, 8.03], [1.38, 1.66, 5.97], [3.49, 8.62, 3.88], [9.39, 7.27, 4.44], [3.25, 6.23, 1.45], [6.56, 7.61, 8.24], [0.49, 5.51, 3.45], [8.49, 4.26, 3.04], [8.28, 9.82, 6.1], [0.59, 1.14, 2.44], [8.92, 5.26, 7.89], [1.99, 6.33, 6.97], [1.97, 4.2, 9.89], [0.53, 11.09, 9.87], [11.15, 6.8, 9.1], [3.5, 5.07, 4.71], [3.68, 1.87, 4.04], [6.73, 5.28, 5.6], [3.39, 1.22, 9.97], [6.83, 6.1, 0.25], [4.53, 8.13, 10.69], [9.17, 9.59, 9.28], [6.09, 0.85, 6.05], [6.86, 9.33, 3.3], [11.36, 9.02, 6.63], [0.88, 8.43, 0.04], [10.09, 0.49, 4.92]]}}, "density": {"method": "The volume that VASP's r²SCAN gave after the learned potential's quench.", "known_error": "Against 31 measured amorphous metals it was 3% high on average, and its root-mean-square error in a change was 9%.", "g_per_cm3": 7.65}, "resistivity": {"method": "Calculated by the Kubo–Greenwood formula, in r²SCAN without spin, by our plane-wave PAW DFT code, at 500 eV on a shifted 3×3×3 mesh. The formula's delta function is broadened to a half-width of 0.1 eV at 1/e of its height. The conductivity is averaged over the axes. The structure is VASP's relaxed one, with no thermal motion, so the temperature enters only by the Fermi function. Spin–orbit coupling, localisation beyond the cell, and a real sample's impurities, voids and surfaces are left out.", "known_error": "It narrowly missed our bar on 93 measured amorphous metals with under 40% of Mn, Fe and Co. It was about 10% low on average, and the root-mean-square error of the logarithm was 26% (32% among films), against 53% for one constant. By a split made afterwards, the 71 that are based on transition metals give 21% against 28%, with 83% of clearly different pairs in the right order, where our bar is 85%. All ten that measure over 300 µΩ cm came out at 0.4 to 0.7 of that. Only one of the 93 held nitrogen, and none was a boride or phosphide of an early transition metal.", "cautions": ["Some of these results are doubtful; see the notes after them."], "at_300_k_microohm_cm": 186.0, "at_other_broadenings_microohm_cm": {"0.05 eV": 194.0, "0.2 eV": 179.0, "0.4 eV": 174.0}, "notes_on_the_results": {"cautions": ["In this cell, the program found no broadening at which the conductivity is level at 300 K.", "Among the checked alloys that were calculated at 100 to 200 µΩ cm, one constant did as well as this method (22%), so a small difference from another such alloy may not be real."]}}, "density_of_states": {"method": "Our sums over the same levels, in r²SCAN without spin, by our plane-wave PAW DFT code, each broadened by exp(−x²/s²) with s = 0.15 eV, and counting both spins.", "known_error": "It wasn't checked against measurements. A measured Sommerfeld coefficient is larger than the bare one, by the electrons' coupling to vibrations and spins.", "at_the_fermi_level_per_ev_and_atom": 0.67}, "run_times": ["r²SCAN ground state and Kubo–Greenwood sums in our DFT code (100 atoms): 234 s on 16 vCPUs (AMD EPYC)."]}